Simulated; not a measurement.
{"step": "CNH2* → NH2* + C*", "face": "γ-TiAl(110)", "about": "Part of a network of reactions for the thermal atomic layer deposition of TiAl on itself. The slab was cut from the crystal at rev-vdW-DF2's lattice (a = 2.808, c = 4.064 Å), and is 8.4 Å thick, with its lowest 57% of atoms held and Al outermost. Its indices are those of the usual four-atom cell, whose a is √2 times that one. In rev-vdW-DF2 it had the lowest surface energy, by only 1 to 3%, of 8 endings of 5 low-index faces that aren't polar, each in its smallest cell, at chemical potentials midway between those of the film's equilibria with its two neighbouring solids. In rev-vdW-DF2's tests of this slab with Cl, CO and an adatom, a finer k-mesh than the energies' moved an energy of adsorption by up to 0.02 eV (1.3%), a wider cell (where the site was the same) by 0.02 eV (1.4%), and more held layers by 0.09 eV (6.0%), where the percentages are of those energies' mean size. The film is taken to be this form of the crystal, though it may grow in another, or be amorphous. The clean slab has no moment in rev-vdW-DF2, but r²SCAN+rVV10 has a magnetic state that is 5 meV an atom lower, which isn't used.", "method": "Plane-wave PAW DFT in our DFT code. rev-vdW-DF2 made the structures and vibrations, from starts that learned potentials proposed, and r²SCAN+rVV10, optB88-vdW and RPBE are single points on those structures. optB88-vdW is close kin to rev-vdW-DF2, so their agreement shows little, and RPBE has no dispersion, so it binds large fragments too weakly. A star marks what is adsorbed. Each fragment is alone in its cell on a clean face, where a film that grows is crowded and rough. Energies are electronic, with no zero-point energy unless they say so. The slab is Al48Ti36, with its lowest 48 atoms held, in a cell of 1.37 nm² by 25 Å, with a dipole correction. Its k-mesh is 2×2 shifted for structures and 3×3 for energies, which are extrapolated from a Gaussian smearing of 0.2 eV. Each energy had a search for lower electronic states. rev-vdW-DF2's also tested for a magnet, and the other methods have spin only where it found one. Wavenumbers are with the slab held still, so by the reduced mass the stretch of a bond to one of its atoms is too low, by up to about half where that atom is much the lighter. Reactants and products are each at their lowest found, and apart, from runs that aren't among those timed here. Atoms count as bonded within 1.22 times the sum of their covalent radii plus 0.1 Å, and hollows of different stacking aren't told apart.", "search": "The learned potential PET-MAD began 18 scans and 40 guesses with the bonds half made, and refined the lowest, which it also tried at 24 other places. Another learned potential climbed from 32 copies of the lowest tops. DFT tried 1 of the lowest paths, and a lower one may exist. Moves between sites and conformers are taken to be faster than the step. One calculator jumped between all these structures, which is the likely cause of any warning on its trajectory's energy.", "known_errors": ["Against 15 barriers of small molecules on Ru, Rh, Ir and NiAl, derived from measurements (three are those of functionals that match molecular beams, one of them RPBE), the mean absolute error was 0.41 eV (46% of the mean size) in rev-vdW-DF2, 0.50 (55%) in r²SCAN+rVV10, 0.35 (39%) in optB88-vdW and 0.16 (18%) in RPBE. On average rev-vdW-DF2 put the 7 from the gas 0.56 eV (77%) too low, the 5 splittings on the surface 0.29 eV (31%) too low and the 3 recombinations 0.28 eV (22%) too high. In rev-vdW-DF2, 29 differences between them of over 0.2 eV (0.87 on average) were 58% off, and 86% had the right sign. So rev-vdW-DF2 missed our pass mark (0.2 eV and 25%, with differences under 50% off and 85% right in sign). RPBE met it. Trends between faces are barely tested. No measured case had a halogen, a precursor or a large ligand, or was on Mo or a silicide.", "A random 162 steps were searched again on PET-MAD alone, about three times as hard and from another seed. In rev-vdW-DF2 its top was over 0.1 eV lower (about 14% of a typical barrier) in 24, and that much higher in 11. Only 10 of the lower ones were converged saddles that lead to the products, and those were at most 0.5 eV lower.", "As a test of the program alone, VASP made r²SCAN+rVV10 single points on the same structures for 1099 steps of smaller fragments without spin. Its barriers differed from our DFT code's by a mean 0.004 eV (0.6% of their mean size), and by at most 0.03."], "outcome": "The top is a saddle that was converged on DFT's forces, with a negative curvature along its mode. DFT relaxations from its two sides gave the structures before and after it. Those could stop at 0.05 eV/Å, so either may be a shelf and no true minimum.", "top_above_the_reactants_eV": {"rev-vdW-DF2": 0.68, "r²SCAN+rVV10": 0.73, "optB88-vdW": 0.6, "RPBE": 0.64, "range": "0.13 eV, 20% of their mean size (0.13 eV without RPBE)"}, "reaction_energy_eV": {"rev-vdW-DF2": -0.71, "r²SCAN+rVV10": -0.8, "optB88-vdW": -0.81, "RPBE": -0.66, "range": "0.15 eV, 20% of their mean size (0.10 eV without RPBE)", "signs": "agree"}, "rates": {"about": "By transition-state theory, at kT/h over the highest in free energy of the top and the two sides, with no tunnelling, diffusion or count of equivalent paths. Where two fragments meet, a constant is per site, and is to be multiplied by both coverages. The adsorbate's atoms vibrate harmonically on a rigid slab, with imaginary modes and those under 50 cm⁻¹ raised to that, which understates the entropy of what is loosely bound.", "°C": [200, 300, 400], "forward": {"rev-vdW-DF2_zero_point_change_to_the_top_eV": -0.08, "rev-vdW-DF2_prefactor_over_the_top_at_300_°C_per_s": "1.2e+13", "log10_rate_constant_per_s": {"rev-vdW-DF2": [6.6, 7.8, 8.6], "r²SCAN+rVV10": [6.1, 7.4, 8.3], "optB88-vdW": [7.4, 8.5, 9.2], "RPBE": [7.0, 8.1, 8.9], "range": [1.3, 1.1, 0.9], "range_without_RPBE": [1.3, 1.1, 0.9]}}, "backward": {"rev-vdW-DF2_zero_point_change_to_the_top_eV": -0.05, "rev-vdW-DF2_prefactor_over_the_top_at_300_°C_per_s": "1.0e+13", "log10_rate_constant_per_s": {"rev-vdW-DF2": [-1.4, 1.2, 3.0], "r²SCAN+rVV10": [-2.8, 0.0, 2.0], "optB88-vdW": [-1.6, 1.0, 2.8], "RPBE": [-0.5, 1.9, 3.6], "range": [2.3, 1.9, 1.6], "range_without_RPBE": [1.4, 1.2, 1.0]}}}, "in_rev-vdW-DF2": {"apart": {"CNH2*": "C to 2 Al and 2 Ti; N to 1 Al", "C*": "C to 2 Al and 2 Ti", "NH2*": "N to 2 Al"}, "along_the_path": {"before": {"eV_against_the_top_on_the_structures_mesh": -0.68, "parting_C1–N2_Å": 1.48, "bonded": "C to 2 Al and 2 Ti; N to 1 Al"}, "top": {"eV_against_the_top_on_the_structures_mesh": 0.0, "parting_C1–N2_Å": 2.12, "bonded": "C to 2 Al and 2 Ti; N to 1 Al"}, "after": {"eV_against_the_top_on_the_structures_mesh": -1.56, "parting_C1–N2_Å": 3.02, "bonded": "C to 2 Al and 2 Ti; N to 2 Al"}}, "at_the_top": {"bonds_to_the_slab_Å": {"C1–Ti(s)": [2.01, 2.01], "C1–Al(s)": [2.01, 2.08], "N2–Al(s)": [1.89]}, "own_bonds_Å": {"N2–H3": 1.02, "N2–H4": 1.02}, "bader_charge_e": -2.37, "bader_charges_e": {"C1": -1.84, "N2": -1.24, "H3": 0.36, "H4": 0.36}, "work_function_eV": {"clean": 4.29, "with_it": 4.08}, "d_band_centre_of_the_bonded_atoms_when_clean_eV": 1.13, "largest_move_of_a_slab_atom_Å": 0.28, "wavenumbers_cm-1": "288i 133 394 412 476 529 551 582 618 1491 3381 3492", "structure_Å": "C1 0.00 0.00 0.13; N2 -1.14 0.00 1.92; H3 -0.86 -0.84 2.43; H4 -0.86 0.84 2.43; Ti(s) -0.08 -1.44 -1.26; Ti(s) -0.07 1.44 -1.26; Al(s) 2.01 -0.01 0.09; Al(s) -2.08 0.00 0.28"}}, "run_times": ["a search for a fragment's poses with the learned potential PET-MAD (88 atoms): 227 s on 16 vCPUs (AMD EPYC).", "a search for a step's saddles with the learned potential PET-MAD (88 atoms): 906 s on 16 vCPUs (AMD EPYC).", "rev-vdW-DF2 search for a saddle and its ends in our DFT code, with the learned potential PET-MAD choosing the steps (88 atoms): 587 s on 16 vCPUs (AMD EPYC).", "rev-vdW-DF2 relaxation of a slab in our DFT code (84 atoms): 24 s on 16 vCPUs (AMD EPYC).", "rev-vdW-DF2 single point on a slab in our DFT code, with a search for lower electronic states, 3 runs (84 to 88 atoms): 22 to 2,680 s each on 16 vCPUs (AMD EPYC, Intel Xeon).", "r²SCAN+rVV10 single point on a slab in our DFT code, with a search for lower electronic states, 2 runs (84 to 88 atoms): 85 to 199 s each on 16 vCPUs (AMD EPYC, Intel Xeon).", "optB88-vdW single point on a slab in our DFT code, with a search for lower electronic states, 2 runs (84 to 88 atoms): 35 to 50 s each on 16 vCPUs (AMD EPYC).", "RPBE single point on a slab in our DFT code, with a search for lower electronic states, 2 runs (84 to 88 atoms): 26 to 50 s each on 16 vCPUs (AMD EPYC, Intel Xeon).", "searches for saddles and their ends with a learned potential, and not DFT (88 atoms): 44 s on one shared H100.", "rev-vdW-DF2 force constants of an adsorbate by finite differences in our DFT code (88 atoms): 1,010 s on 16 vCPUs (Intel Xeon)."]}